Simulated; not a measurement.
{"material": "amorphous SiO₂/largely crystalline HfO₂ with an oxide layer of 75% Gd and 25% Be", "family": "dipole layers between amorphous silica and largely crystalline hafnia", "design": {"dopant": "Be", "codopant": "Gd", "share": 75}, "added_cations_1e14_per_cm2": {"Be": 1.81, "Gd": 5.44}, "method": "Learned potentials made this structure. NEP89 quenched the two films, and PET-MAD relaxed them, and then, with every mass set to 25 u, melted the middle of the stack at 5000 K, held it at 3200 K for 4.5 ps, cooled it to 1400 K in 9 ps and then to 100 K, and relaxed it. r²SCAN in VASP at 420 eV (PAW, Γ point, dipole correction) then relaxed it for up to 12 steps, towards 0.12 eV/Å. Atoms tagged 0 stayed where the potentials put them, and those tagged 2 moved as one body. A threshold shift is the vacuum step of a blank, which is the same stack with a layer of HfO₂, less this stack's. The learned potential is poor for open 4f shells, so it melted Y in place of Gd, and only the DFT relaxation tells the two apart. There Gd is trivalent, with its 4f electrons held in the core, so their levels are left out of the gap. Our DFT code has no PAW file of Eu, Gd or Yb with 4f in the core, so VASP calculated these cells. The undoped ones are our DFT code's.", "check_against_measurements": "This method missed its check: for six elements, differences between mean shifts were 0.32 V off, where 0.25 was allowed and predicting no change gives 0.44. That supports a large change's direction, and not its size. The other quantities are unchecked. No measured shift was compared for Be. Measured with Gd alone, in other stacks: about −0.35 V from a cap of unknown dose, though +0.11 V without the gate's silicon overlayer (Caraveo-Frescas et al., Applied Physics Letters, 2012).", "limits": "There is no silicon channel, gate metal or fixed charge, and the layer was put at the interface by hand. The potentials have no explicit long-range electrostatics. PET-MAD's energies favour large dipoles more than r²SCAN's do, so it probably exaggerates differences between layers. The slab's free faces can set its gap. The melt's height is fixed by an assumed volume for each oxide, which the added thickness mostly repeats.", "note": "This is one small glass. Its step scatters from glass to glass by 0.6 to 1.2 V, depending on the layer, so only the mean of many is a prediction. A state's shares are of its weight inside VASP's PAW spheres, and another division would give other shares.", "zero_of_the_shifts": "The blank only adds HfO₂ to HfO₂, which should shift nothing, yet its vacuum step lies 0.26 ± 0.05 V from that of the stack with no layer, for an unknown cause. So the zero of these shifts is unsure by about that much, and those from the blank were mostly more negative than the measured ones.", "threshold_shift_of_all_cells_V": {"mean": -0.339, "standard_error": 0.062, "cells": 125, "mean_from_the_stack_with_no_layer": -0.072}, "r2SCAN": {"vacuum_step_hafnia_less_silica_eV": 0.009, "slab_gap_eV": 3.775, "highest_filled_state_shares": {"O": 0.91, "Si": 0.0, "Hf": 0.09, "Be": 0.0, "Gd": 0.0}, "lowest_empty_state_shares": {"O": 0.49, "Si": 0.36, "Hf": 0.02, "Be": 0.0, "Gd": 0.13}, "threshold_shift_V": -1.063, "largest_force_left_eV_per_angstrom": 0.157, "dopants": {"Be": {"effective_coordination_number": 2.95, "oxygen_bond_angstrom": 1.574, "share_of_its_oxygens_on_Si": 0.4, "share_of_its_oxygens_on_Hf": 0.6}, "Gd": {"effective_coordination_number": 4.99, "oxygen_bond_angstrom": 2.294, "share_of_its_oxygens_on_Si": 0.3, "share_of_its_oxygens_on_Hf": 0.61}}, "Si_O_Si_bridges": 43, "oxygens_on_one_Si": 10, "O_O_bonds": 0}, "structure_from_the_learned_potentials": {"cell_angstrom": [10.5, 10.5, 29.0], "elements": "O Si O O O Si Si Si Si O O Si O O Si O O Si O O O Si O O O O O Si Si Si O O O O O Si O Si O Si O O O Si Si O O O Si Si O O Si O Si O O O O O O Si O O Si O O O O O O Si Hf O O Hf O Hf O Hf O O Hf O Hf O O O O O Hf Hf Hf O O Hf O O O Hf O Hf O Hf O O O O Hf Hf Hf Hf O Hf O O O Hf O O O O O Hf O Hf O O O O Hf O O O O Hf O O O O O Hf O O O O O O Be O Gd Gd Gd O O O Gd O Gd Be Gd O O", "tags": "0001011010000111101011011110001101000101110000011001111010000110010101112222112111222211111122212211222211112211122221122121221111122111212222111111111111111111111", "positions_angstrom": [[9.705, 2.914, 5.301], [5.353, 4.503, 6.712], [2.316, 9.972, 5.826], [7.536, 4.043, 10.974], [0.91, 6.389, 7.642], [9.812, 6.683, 11.681], [4.704, 1.027, 11.881], [0.956, 6.766, 6.043], [1.813, 8.236, 11.193], [6.154, 0.969, 7.908], [7.594, 1.298, 5.74], [10.492, 2.656, 8.452], [0.578, 3.699, 7.356], [7.539, 8.649, 10.502], [4.005, 3.814, 9.378], [1.64, 7.008, 10.138], [1.64, 9.637, 10.324], [9.18, 1.547, 6.078], [5.067, 0.217, 10.429], [6.654, 5.392, 6.333], [3.168, 8.217, 11.972], [1.95, 0.897, 13.089], [1.204, 1.643, 8.83], [8.5, 10.256, 12.343], [8.629, 7.38, 12.573], [3.081, 1.351, 12.0], [9.212, 2.31, 11.905], [7.882, 5.614, 7.338], [3.874, 9.891, 6.363], [2.011, 6.292, 8.828], [0.518, 7.704, 12.088], [6.609, 6.328, 10.094], [5.508, 2.968, 6.195], [2.391, 10.11, 13.952], [10.183, 0.298, 5.728], [0.75, 9.684, 6.292], [4.953, 0.424, 5.66], [7.842, 7.294, 9.632], [9.308, 1.839, 7.676], [4.355, 2.103, 16.767], [9.861, 0.341, 10.09], [2.848, 2.666, 16.429], [0.666, 5.363, 5.22], [6.073, 1.426, 6.342], [3.725, 6.947, 6.525], [9.153, 5.271, 6.494], [5.13, 4.514, 8.333], [2.621, 4.693, 9.253], [9.142, 3.738, 11.1], [10.303, 4.247, 6.035], [4.221, 5.457, 6.068], [9.947, 3.48, 9.729], [0.796, 0.075, 9.296], [2.714, 8.856, 16.121], [6.571, 4.728, 9.804], [3.804, 10.355, 7.927], [7.49, 4.911, 14.052], [2.442, 7.147, 5.589], [4.506, 8.368, 6.288], [0.769, 9.697, 7.925], [0.193, 8.203, 5.826], [7.788, 8.753, 12.141], [5.703, 2.232, 12.226], [7.91, 7.113, 7.989], [4.909, 0.551, 8.877], [0.536, 0.496, 12.388], [7.689, 4.542, 8.56], [4.137, 2.22, 9.131], [3.37, 6.848, 8.121], [5.031, 0.013, 13.057], [9.322, 6.825, 10.124], [9.638, 0.738, 11.659], [0.874, 6.428, 23.342], [0.866, 2.426, 21.774], [0.874, 4.951, 21.958], [4.372, 1.174, 23.354], [0.813, 8.788, 18.034], [2.722, 9.685, 18.06], [2.624, 5.277, 23.774], [0.82, 2.222, 19.657], [1.217, 5.832, 18.676], [6.109, 8.868, 20.148], [6.121, 3.837, 22.248], [6.124, 0.026, 23.78], [0.87, 1.171, 23.354], [7.87, 10.204, 21.96], [4.559, 8.561, 18.056], [2.416, 3.562, 20.015], [2.672, 8.473, 19.889], [5.403, 1.987, 15.546], [6.08, 4.755, 18.405], [6.237, 10.001, 17.518], [7.872, 6.427, 23.345], [4.369, 7.674, 21.766], [0.872, 10.206, 21.952], [9.281, 4.249, 14.824], [2.621, 2.468, 23.728], [7.867, 2.427, 21.768], [5.687, 9.286, 15.623], [9.805, 4.795, 18.283], [6.124, 7.717, 23.722], [7.871, 1.175, 23.352], [4.373, 10.202, 21.965], [2.622, 3.835, 22.252], [4.264, 0.615, 17.477], [1.844, 0.724, 18.915], [4.974, 6.708, 14.437], [9.557, 1.276, 19.085], [6.122, 9.089, 22.25], [9.621, 9.092, 22.238], [2.646, 4.31, 18.141], [2.277, 3.914, 14.821], [6.386, 6.369, 19.624], [4.373, 6.422, 23.349], [2.616, 7.72, 23.719], [9.614, 2.471, 23.73], [7.868, 7.677, 21.759], [0.682, 7.569, 19.575], [0.53, 0.133, 15.838], [9.623, 5.282, 23.772], [4.371, 4.951, 21.959], [4.68, 3.367, 17.814], [9.622, 7.722, 23.709], [4.63, 7.47, 19.742], [4.369, 2.423, 21.769], [2.621, 9.088, 22.244], [7.764, 0.226, 16.339], [6.78, 0.942, 18.81], [1.484, 2.036, 14.156], [3.649, 4.155, 13.544], [7.872, 7.804, 19.674], [9.623, 0.027, 23.77], [6.122, 5.275, 23.773], [9.605, 8.874, 20.135], [9.66, 3.649, 20.113], [7.819, 2.367, 19.622], [2.617, 0.025, 23.773], [9.284, 5.359, 16.423], [7.872, 4.954, 21.957], [0.874, 7.676, 21.756], [6.119, 2.468, 23.723], [9.62, 3.839, 22.253], [6.276, 3.665, 20.141], [7.801, 8.703, 17.906], [0.751, 3.387, 17.938], [2.677, 5.283, 16.277], [4.043, 5.834, 18.63], [9.803, 5.037, 11.882], [1.754, 9.805, 15.34], [5.083, 4.316, 10.585], [6.996, 6.912, 15.0], [5.615, 4.238, 12.924], [9.575, 10.239, 17.562], [0.572, 4.719, 14.265], [6.689, 8.651, 13.285], [9.506, 2.35, 15.157], [6.665, 0.51, 14.514], [7.893, 3.829, 18.135], [4.078, 6.91, 16.474], [0.262, 1.484, 15.12], [4.236, 8.701, 13.776], [6.143, 6.067, 16.816], [9.35, 6.464, 19.311]]}, "structure_after_r2SCAN": {"cell_angstrom": [10.5, 10.5, 29.0], "elements": "O Si O O O Si Si Si Si O O Si O O Si O O Si O O O Si O O O O O Si Si Si O O O O O Si O Si O Si O O O Si Si O O O Si Si O O Si O Si O O O O O O Si O O Si O O O O O O Si Hf O O Hf O Hf O Hf O O Hf O Hf O O O O O Hf Hf Hf O O Hf O O O Hf O Hf O Hf O O O O Hf Hf Hf Hf O Hf O O O Hf O O O O O Hf O Hf O O O O Hf O O O O Hf O O O O O Hf O O O O O O Be O Gd Gd Gd O O O Gd O Gd Be Gd O O", "tags": "0001011010000111101011011110001101000101110000011001111010000110010101112222112111222211111122212211222211112211122221122121221111122111212222111111111111111111111", "positions_angstrom": [[9.705, 2.914, 5.301], [5.353, 4.503, 6.712], [2.316, 9.972, 5.826], [7.592, 4.004, 10.982], [0.91, 6.389, 7.642], [9.877, 6.677, 11.656], [4.699, 0.947, 11.945], [0.956, 6.766, 6.043], [1.867, 8.212, 11.173], [6.154, 0.969, 7.908], [7.594, 1.298, 5.74], [10.492, 2.656, 8.452], [0.578, 3.699, 7.356], [7.559, 8.643, 10.469], [4.024, 3.81, 9.376], [1.586, 7.019, 10.104], [1.672, 9.621, 10.308], [9.18, 1.547, 6.078], [5.048, 0.201, 10.431], [6.654, 5.392, 6.333], [3.274, 8.113, 11.847], [1.9, 0.63, 13.096], [1.204, 1.643, 8.83], [8.462, 10.242, 12.306], [8.685, 7.374, 12.525], [3.046, 1.168, 12.068], [9.299, 2.293, 11.899], [7.882, 5.614, 7.338], [3.874, 9.891, 6.363], [2.011, 6.292, 8.828], [0.59, 7.68, 12.102], [6.656, 6.309, 10.126], [5.508, 2.968, 6.195], [2.335, 9.79, 13.872], [10.183, 0.298, 5.728], [0.75, 9.684, 6.292], [4.953, 0.424, 5.66], [7.876, 7.279, 9.63], [9.308, 1.839, 7.676], [4.343, 1.61, 16.776], [9.857, 0.327, 10.063], [2.875, 2.204, 16.344], [0.666, 5.363, 5.22], [6.073, 1.426, 6.342], [3.725, 6.947, 6.525], [9.153, 5.271, 6.494], [5.13, 4.514, 8.333], [2.639, 4.702, 9.268], [9.2, 3.731, 11.115], [10.303, 4.247, 6.035], [4.221, 5.457, 6.068], [9.962, 3.484, 9.716], [0.809, 0.066, 9.301], [2.682, 8.473, 15.988], [6.619, 4.707, 9.85], [3.804, 10.355, 7.927], [7.53, 4.694, 14.031], [2.442, 7.147, 5.589], [4.506, 8.368, 6.288], [0.769, 9.697, 7.925], [0.193, 8.203, 5.826], [7.804, 8.712, 12.108], [5.607, 2.228, 12.203], [7.91, 7.113, 7.989], [4.909, 0.551, 8.877], [0.5, 0.308, 12.345], [7.689, 4.542, 8.56], [4.133, 2.215, 9.111], [3.37, 6.848, 8.121], [5.072, -0.054, 13.128], [9.365, 6.825, 10.1], [9.628, 0.701, 11.642], [0.836, 5.876, 23.225], [0.828, 1.874, 21.657], [0.836, 4.4, 21.841], [4.334, 0.622, 23.237], [0.838, 8.15, 17.901], [2.671, 9.159, 17.963], [2.586, 4.726, 23.657], [0.762, 1.696, 19.559], [1.17, 5.271, 18.679], [6.074, 8.333, 20.014], [6.084, 3.286, 22.131], [6.086, -0.526, 23.663], [0.832, 0.619, 23.237], [7.832, 9.653, 21.843], [4.484, 8.029, 17.956], [2.372, 3.002, 19.923], [2.629, 7.969, 19.811], [5.51, 1.536, 15.668], [6.041, 4.23, 18.329], [6.189, 9.467, 17.507], [7.835, 5.875, 23.228], [4.331, 7.123, 21.649], [0.834, 9.654, 21.835], [9.133, 3.786, 14.816], [2.583, 1.916, 23.611], [7.829, 1.876, 21.651], [5.747, 8.747, 15.629], [9.777, 4.27, 18.245], [6.087, 7.165, 23.605], [7.834, 0.624, 23.235], [4.335, 9.65, 21.848], [2.584, 3.284, 22.135], [4.212, 0.101, 17.438], [1.675, 0.162, 18.74], [5.067, 6.365, 14.268], [9.498, 0.771, 19.073], [6.084, 8.537, 22.133], [9.583, 8.54, 22.121], [2.61, 3.805, 18.101], [2.167, 3.482, 14.829], [6.336, 5.848, 19.509], [4.335, 5.87, 23.232], [2.578, 7.168, 23.602], [9.577, 1.92, 23.613], [7.83, 7.125, 21.642], [0.653, 7.021, 19.496], [0.4, -0.337, 15.744], [9.585, 4.731, 23.655], [4.334, 4.399, 21.842], [4.617, 2.854, 17.848], [9.585, 7.171, 23.592], [4.581, 6.946, 19.639], [4.331, 1.872, 21.652], [2.583, 8.536, 22.127], [7.78, -0.31, 16.403], [6.74, 0.412, 18.768], [1.339, 1.653, 14.23], [3.551, 3.854, 13.617], [7.825, 7.245, 19.574], [9.586, -0.524, 23.653], [6.084, 4.724, 23.656], [9.562, 8.357, 19.975], [9.624, 3.127, 20.015], [7.774, 1.852, 19.538], [2.58, -0.526, 23.656], [9.238, 4.872, 16.419], [7.834, 4.403, 21.84], [0.836, 7.125, 21.638], [6.081, 1.917, 23.606], [9.582, 3.288, 22.136], [6.245, 3.15, 20.044], [7.697, 8.044, 17.757], [0.712, 2.863, 17.844], [2.531, 4.829, 16.272], [3.991, 5.324, 18.55], [9.888, 5.039, 11.839], [1.674, 9.415, 15.242], [5.114, 4.296, 10.577], [7.046, 6.713, 15.17], [5.52, 4.28, 12.966], [9.585, 9.656, 17.623], [0.416, 4.203, 14.257], [6.715, 8.584, 13.249], [9.192, 1.785, 14.918], [6.914, 0.289, 14.55], [7.848, 3.306, 18.05], [4.0, 6.418, 16.313], [0.034, 1.0, 15.041], [4.318, 8.52, 13.754], [6.049, 5.526, 16.712], [9.318, 5.938, 19.248]]}, "run_times": ["melt and quench of 2 cells with the learned potential PET-MAD, 64 runs (163 atoms): 2,070 to 7,181 s each on 4 vCPUs (AMD EPYC, Intel Xeon).", "r²SCAN relaxation in VASP, 127 runs (163 atoms): 736 to 7,932 s each on 16 vCPUs (AMD EPYC, Intel Xeon).", "HSE06 single point in VASP, 4 runs (163 atoms): 1,262 to 3,246 s each on 16 vCPUs (AMD EPYC)."]}